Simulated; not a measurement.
{"formula": "Mn3CrO6", "space_group": "R-3", "property": "surface energy and band edges", "of": {"face": "(1 1 -2 0)", "terminations": ["O, with Mn at 0.37 Å beneath it as cut", "O, with Mn at 0.17 Å beneath it as cut"]}, "method": {"name": "r²SCAN+U (U = 1.7 eV on Mn and 1 eV on Cr) on a slab", "program": "dft", "known_error": "Magnets with a gap are untested, and on ten faces of other crystals ionisation energies were on average 0.8 eV too low in r²SCAN and 0.4 eV off in HSE06, and up to 1.7 and 1.1 too low. No slab in those tests had a U."}, "notes": ["The slab was started in the crystal's magnetic order, and no other was tried at the face.", "The band edges are the crystal's own, and leave out the face's states in the gap, which either side may hold.", "The moments are sizes, for each element's outermost atoms, however deep those lie. Each is within a sphere whose radius is about 0.4 of its atom's shortest bond, so a change in that bond at the face changes the value by that alone.", "The cut parts a slightly buckled plane of atoms, and a face that ends in the whole plane can have very different values.", "The cut breaks 18.9 Mn–O (1.92 to 2.32 Å) and 2.1 Cr–O (1.98 Å) bonds per nm², for the two new faces together.", "The slab's two sides differ, so its energy and stress are their means, and any pair of numbers is in the order of the terminations.", "The slab is bare and stoichiometric. A learned potential (PET-OMat) chose its cut and starting positions, from which r²SCAN+U relaxed it, with its middle held. A reconstruction may have been missed.", "The remaining notes are on the crystal's structure and ground state.", "In our tests on oxides, the gap in r²SCAN with a U missed measured ones by 0.5 eV on average, and was about as often too wide as too narrow.", "r²SCAN+U can choose the wrong magnetic order, or give one to a crystal that really has none."], "caution": "Some of these results are doubtful; see the notes after them.", "values": {"mean_surface_energy_J_per_m2": 1.22, "ionisation_energy_eV": [4.84, 5.82], "electron_affinity_eV": [4.15, 5.12], "filled_surface_states_above_valence_top_eV": 0.23, "empty_surface_states_below_conduction_bottom_eV": 0.11, "mean_tensile_surface_stress_averaged_over_directions_N_per_m": -0.5, "outer_atoms_move_out_from_slab_middle_A": [{"O": -0.21}, {"O": -0.17}], "moment_within_spheres_of_topmost_atoms_μB": [{"Mn": 3.24, "Cr": 2.37}, {"Mn": 3.4, "Cr": {"least": 1.71, "greatest": 2.29}}], "their_moment_within_spheres_in_the_crystal_μB": [{"Mn": 3.44, "Cr": 2.4}, {"Mn": 3.44, "Cr": 2.4}]}, "structure": {"cell": {"a": 8.611, "c": 9.589}, "sites": [["Mn", "18f", 0.0376, 0.2796, 0.2011], ["Cr", "3a", 0, 0, 0], ["Cr", "3b", 0, 0, 0.5], ["O", "18f", 0.0028, 0.1983, 0.3929], ["O", "18f", 0.0035, 0.1804, 0.873]], "relaxed_in": "r²SCAN+U (U = 1.7 eV on Mn and 1 eV on Cr)", "starting_structure": "a calculated one from the Open Quantum Materials Database", "slab": {"atoms": 100, "thickness_A": 21.5, "surface_cell": {"a": 5.91, "b": 8.1, "gamma": 95.1}}}, "ground_state": {"method": "r²SCAN+U", "program": "dft", "energy_above_hull_meV_per_atom": 67, "magnetic_order": "ferromagnetic"}, "notes_on_the_results": {"notes": ["A calculation of the band edges in HSE06 failed, since the slab's spins changed in one of its runs.", "In the slab's middle, the orbitals that have a U started from the crystal's own filling. Near its faces they went on from a thinner slab's, which had started from that too. The free atoms were slightly shaken. Some or all of the outer Cr and Mn ions ended in another filling than the crystal's. The outer ions' other fillings weren't searched, and one may lie lower.", "The remaining notes are on the crystal's structure and ground state.", "The crystal lies 67 meV per atom above another structure of this formula, one from our own calculations in space group Ia-3."]}, "run_times": {"this_property": ["The learned potential PET-OMat, first guess at the structure, which DFT may not use (20 atoms): 11 s on 4 vCPUs (AMD EPYC).", "The learned potential PET-OMat, screening and relaxations of candidate slabs, 5 runs: from 66 s (at most 96 atoms, 1 face) to 6.6 min (at most 200 atoms, 5 faces) on 16 vCPUs, summing to 16 min.", "r²SCAN+U single point, 22 runs (spin-polarised): from 18 s (20 atoms, 160 k-points) to 34 min (100 atoms, 70 k-points, cell with vacuum) on 16 vCPUs, summing to 2.3 h.", "r²SCAN+U single point, 2 runs (120 atoms, 50 k-points, spin-polarised, cell with vacuum): 32 to 39 min each on 32 vCPUs (Intel Xeon).", "r²SCAN+U relaxation in a fixed cell, 10 runs (spin-polarised): from 49 s (20 atoms, 195 k-points, 5 steps) to 11 min (20 atoms, 1,200 k-points, 6 steps) on 16 vCPUs, summing to 53 min.", "r²SCAN+U relaxation in a fixed cell (120 atoms, 21 k-points, spin-polarised, cell with vacuum, 7 steps): 9.5 min on 32 vCPUs (Intel Xeon).", "HSE06 single point with band energies (20 atoms, 54 k-points, bands at 4 k-points, spin-polarised): 89 s on 16 vCPUs (Intel Xeon).", "r²SCAN+U single point with band energies (20 atoms, 54 k-points, bands at 1 k-point, spin-polarised): 22 s on 4 vCPUs (Intel Xeon).", "r²SCAN+U single point with band energies, 3 runs (spin-polarised): from 8 s (20 atoms, 108 k-points, bands at 1 k-point) to 19 min (100 atoms, 20 k-points, bands at 29 k-points, cell with vacuum) on 16 vCPUs, summing to 32 min.", "HSE06 single point, with its SCF unconverged (80 atoms, 8 k-points, spin-polarised, cell with vacuum): 16 min on 32 vCPUs (AMD EPYC).", "HSE06 single point, unfinished (80 atoms, 8 k-points, spin-polarised, cell with vacuum): 5.0 h on 32 vCPUs (AMD EPYC).", "HSE06 single point, 2 runs (60 atoms, 6 k-points, spin-polarised, cell with vacuum): 63 min to 8.1 h each on 16 vCPUs (Intel Xeon).", "Together these used 422 vCPU-hours.", "These runs were for 5 cuts of its faces together."]}}